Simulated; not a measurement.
{"formula": "BaPt2Cu", "space_group": "R-3m", "property": "orbital make-up of the electronic states", "method": {"name": "r²SCAN, with Löwdin's projections of the states", "program": "our DFT code", "known_error": "In our tests on 61 crystals, our DFT code and VASP agreed within 0.05 eV on a centre and 1 point on a share nine times in ten, but another choice of orbitals often changes a share by 10 to 60% of itself, and typically moves a centre by 0.1 eV, or by 0.3 for an early metal's d and 0.7 for a metal's p."}, "notes": ["Our DFT code projects the states on free atoms' orbitals, made orthogonal by Löwdin's method, and our own script averages over energy, so counts and shares are approximate.", "A shell's centre is the mean energy of the middle 80% of its filled states, over all its element's atoms, and its marks are the means around their 10% and 90% points. Its count includes its share of the bonds, so a formally empty shell has one too.", "Energies are from the Fermi level, and states are counted down to −12 eV, or −17 for Ba 5p. A shell may have gaps between its marks, so its centre is a mean and needn't be a level. Weight in a distant band can pull a mark far out, and the centre too.", "Densities of states are of both spins, and are converged to about 5%, except beside narrow peaks and in dips. Those at the Fermi level are averaged over about 0.1 eV, so beside a steep edge they take in its tail.", "The rest of the states lies in shells that aren't named, such as most elements' outer s, or in no orbital, as between the atoms. Most metals' empty p shells aren't projected on, so their neighbours' counts and shares take in part of that weight.", "The empty d shell of Ba is projected on for the shares, and not for the counts.", "The d shell of Ba is wide enough to take in part of the neighbours' states, so its weight at the Fermi level can be too high.", "These states are calculated without spin–orbit coupling, which would split Ba 5p and Pt 5d."], "structure": {"cell": {"a": 4.474, "c": 16.349}, "sites": [["Ba", "3a", 0, 0, 0], ["Pt", "6c", 0, 0, 0.1835], ["Cu", "3b", 0, 0, 0.5]], "relaxed_in": "r²SCAN", "starting_structure": "a calculated one from the Alexandria database"}, "values": {"filled_shells": {"Ba 5p": {"electrons_per_atom": 6.0, "centre_eV": -13.75, "lower_mark_eV": -13.9, "upper_mark_eV": -13.4}, "Pt 5d": {"electrons_per_atom": 9.2, "centre_eV": -3.06, "lower_mark_eV": -5.2, "upper_mark_eV": -1.0}, "Cu 3d": {"electrons_per_atom": 9.7, "centre_eV": -2.6, "lower_mark_eV": -4.1, "upper_mark_eV": -1.6}}, "states_at_the_fermi_level_per_eV_per_atom": 0.53, "mean_states_per_eV_per_atom_in_ranges_from_the_fermi_level": {"−1.5 to 0 eV": 0.8, "−0.3 to 0 eV": 0.63, "0 to 0.3 eV": 0.4, "0 to 1.5 eV": 0.46}, "shares_at_the_fermi_level_percent": {"Pt 5d": 57, "Cu 3d": 11, "Ba 5d": 10, "the rest": 22}, "states_at_the_fermi_level_per_eV_per_atom_of_its_element": {"Ba 5d": 0.22, "Pt 5d": 0.6, "Cu 3d": 0.23}}, "ground_state": {"method": "r²SCAN", "program": "our DFT code", "energy_above_hull_meV_per_atom": 102, "magnetic_order": "none"}, "notes_on_the_results": {"notes": ["Within 1.5 eV of the Fermi level the density of states, per eV and atom and averaged over about 0.1 eV, is highest (1.51) at −1.15 eV. Within 1.5 eV of the Fermi level it is lowest (0.39) at +0.20 eV."]}, "run_times": {"this_property": ["Our DFT code, r²SCAN single point with density of states, 2 runs (4 atoms, 10×10×10 k-mesh, 17×17×17 k-mesh for the density of states): 64 s each on 4 vCPUs (Intel Xeon).", "Of these, the runs added for the analysis of the shells (methods run: r²SCAN) used 4.3 vCPU-minutes.", "Of these, the runs added for the analysis of the Fermi level (methods run: r²SCAN) used 4.3 vCPU-minutes.", "A calculation may also rest on runs that weren't added for it."]}}